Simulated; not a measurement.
{"material": "A free film of polar orthorhombic (Pca2₁) ZrO2 with (011) faces, 12 layers of cations thick, at its crystal's own lattice, with 3 × (H2O taken up) on each face of the cell, with 1 × (H⁺ taken off on the polarisation's positive face and H⁺ added on its negative one) in the cell", "series": ["A free film of polar orthorhombic (Pca2₁) ZrO2 with (011) faces, at its crystal's own lattice, with 3 × (H2O taken up) on each face of the cell, with 1 × (H⁺ taken off on the polarisation's positive face and H⁺ added on its negative one) in the cell. What changes is the thickness.", "A free film of a compound in the phase polar orthorhombic (Pca2₁) with (011) faces, 12 layers of cations thick, at its crystal's own lattice, with 3 × (H2O taken up) on each face of the cell, with 1 × (H⁺ taken off on the polarisation's positive face and H⁺ added on its negative one) in the cell. What changes is the compound."], "method": "Plane-wave PAW DFT in VASP 6.6.1, with static nuclei and a 600 eV cutoff, on a neutral periodic film of Zr24O54H12 with 14 Å of vacuum and a dipole correction. It was cut from the crystal's r²SCAN+rVV10 structure (indexed on a cell of 5.273, 5.062 and 5.085 Å at 90.0°, 90.0° and 90.0°), with a face of 5.273 × 7.175 Å at 90.0°. Energies are on a 2×1 k-mesh that is shifted off Γ. Levels are on a 2×2 one with Γ, which can miss a band's edge, and so are HSE06's energies, as differences from r²SCAN+rVV10's. One-shot HSE06 is HSE06's energy and levels on r²SCAN+rVV10's orbitals, without self-consistency. There is no vibrational energy, substrate or electrode. The learned potential PET-MAD, with an electrostatic term of ours, relaxed 1374 arrangements of a face on 1 cut of the crystal, with the inside held, and then 48 whole films. It also relaxed 6 starts made from the forms that like films take at another thickness or strain, in a smaller cell or in a like compound. This film comes from such a start. With steps from PET-MAD, r²SCAN+rVV10 relaxed 5 structures, and this is the lowest that keeps the phase. The others ended +0.08, +0.18, +0.20 and +0.20 eV from it. No larger cell was searched, and no other phase unless this film or a like one fell into it. Every atom was free, with no symmetry. The other functionals' values are single points on that structure and on its crystal's. By our own marks, a film keeps its phase if at most a twentieth of its middle layers' bonds break, as few are new, and as vectors they lie within 0.35 Å of the crystal's on average. A bond that moves by over 1.2 Å counts as broken.", "known_errors": ["We have no measured energy for this sort of ending.", "The crystals' ionisation energies in HSE06, one-shot or self-consistent, against 9 from photoemission on oxides and GaN: 7% off on average (our mark is 10%), and 3 are too large in size; the changes between them are 71% off (mark 50%), and 24 of 27 go the right way. This missed our marks.", "A search with twice the effort, from another seed, found a lower form, by over 0.02 J/m², in 3 of 34 films with an ending or moved ions that keep their phase. The largest gain was 0.09 J/m², or 8% of their mean surface energy.", "The records give the forms so found, but a film with no such start may have missed as much.", "With hydrogen on the faces, the levels depend on which of several nearly tied arrangements is lowest. In 33 of our first 94 watered films with several forms, those within 0.1 eV of each other differed by over 0.5 eV in the vacuum's step, and by up to 1.9 eV, or 30% of an ionisation energy.", "In PBEsol, Quantum ESPRESSO's energies for each area differ from VASP's by 1.1% on average, in 82 of our bare films.", "On average over the 319 of our bare ZrO2 films that had both, one-shot HSE06 differs from self-consistent HSE06 by 0.2% in the energy for each area, +0.05 eV (+0.6%) in the ionisation energy and +0.12 eV (+2.4%) in the gap."], "doubts": ["Some of these results are doubtful; see the notes after them."], "thickness_at_the_crystal's_density_nm": 2.15, "r²SCAN+rVV10_phase": "Of the 81 bonds that its middle has as cut, it has broken 0, and it has made 0 new. As vectors they lie 0.03 Å from the crystal's. The coordination there is 6.8. So it keeps its phase.", "energies": {"about": "The film's energy over that of its crystal and the gases, for the area of its two faces, so it's their mean. The cell takes up 6 H2O, as free molecules at 0 K.", "surface_energy_J_per_m2": {"r²SCAN+rVV10": -0.115, "r²SCAN": -0.169, "PBEsol": -0.245, "LDA": -0.499, "one-shot HSE06": -0.069}, "the_compound's_usual_phase": "monoclinic (P2₁/c)", "the_film's_energy_over_that_phase's_crystal_and_the_gases_meV_per_cation": {"r²SCAN+rVV10": 12.1, "r²SCAN": 16.8, "PBEsol": 4.1, "LDA": -58.0, "one-shot HSE06": 48.8}, "its_own_crystal's_part_of_that_meV_per_cation": {"r²SCAN+rVV10": 34.8, "r²SCAN": 50.0, "PBEsol": 52.3, "LDA": 40.1, "one-shot HSE06": 62.4}, "coverage": "7.93 × (H2O taken up) per nm²", "energy_of_the_change_from_the_bare_film_eV": {"for": "the whole cell", "r²SCAN+rVV10": -10.711, "r²SCAN": -9.777, "PBEsol": -9.622, "LDA": -11.998, "one-shot HSE06": -8.719, "methods_agree_on_the_sign": "yes"}}, "r²SCAN+rVV10_stress": {"about": "The film's stress beyond its crystal's, as the mean of its two faces. It's positive where a face would shrink, and x is along the cell's first axis.", "surface_stress_N_per_m": {"xx": -0.2, "yy": 1.35, "xy": -0.1}}, "r²SCAN+rVV10_polarisation": {"the_crystal's_bound_charge_by_formal_charges": "0.91 e on each face of the cell (39 μC/cm²), positive on the bottom", "opposite_charge_of_the_moved_ions_e": 1, "cations'_mean_shift_against_the_anions_along_x_y_and_the_normal_A": {"in_the_crystal": [0.0, 0.205, -0.204], "in_the_film's_middle": [0.0, 0.207, -0.22]}, "about_that_shift": "The film's is the crystal's, plus the mean change in each middle cation's offset from the centre of the 8 anions that are its nearest in the unstrained crystal.", "that_shift_in_the_middle_along_the_crystal's_as_percent_of_it": 104}, "levels_eV": {"the_top's_vacuum_over_the_bottom's": {"r²SCAN+rVV10": 0.58, "r²SCAN": 0.58, "PBEsol": 0.62, "LDA": 0.66}, "about_the_edges": "Against the vacuum beside each face. The film's own edges are its last filled and first empty levels, wherever in the film they lie. The crystal's edges are those of the bulk, placed by the mean potential at the middle layers' cations, so they leave out surface states and confinement.", "the_film's_own_edges": {"r²SCAN+rVV10": {"top": {"ionisation_energy": 6.64, "electron_affinity": 2.25}, "bottom": {"ionisation_energy": 6.07, "electron_affinity": 1.67}, "gap": 4.39}, "one-shot HSE06": {"top": {"ionisation_energy": 7.39, "electron_affinity": 1.77}, "bottom": {"ionisation_energy": 6.82, "electron_affinity": 1.2}, "gap": 5.62}}, "the_crystal's_edges": {"r²SCAN+rVV10": {"top": {"ionisation_energy": 6.63, "electron_affinity": 2.25}, "bottom": {"ionisation_energy": 6.06, "electron_affinity": 1.68}, "gap": 4.38}, "one-shot HSE06": {"top": {"ionisation_energy": 7.38, "electron_affinity": 1.77}, "bottom": {"ionisation_energy": 6.81, "electron_affinity": 1.2}, "gap": 5.61}}, "change_in_the_crystal's_ionisation_energy_from_the_bare_film_as_the_faces'_mean": {"r²SCAN+rVV10": -0.12, "one-shot HSE06": -0.13, "methods_agree_on_the_sign": "yes"}}, "r²SCAN+rVV10_structure": {"about": "Coordinations are Hoppe's effective ones, with their weighted bond lengths. An anion's charge is Bader's, with its hydrogens'. A face's anions are those down to 1.2 Å under its outer layer of cations.", "space_group_within_0.05_A": "P1", "its_cut_leaves_two_like_faces": false, "the_crystal": {"coordination": 6.8, "bond_A": 2.148, "bader_charge_e": 2.68, "anions": ["4 O on 3 cations at 2.12 Å, -1.33 e", "4 O on 4 cations at 2.19 Å, -1.35 e"]}, "layers_of_cations_from_the_top": {"coordination": [6.3, 6.7, 6.7, 6.7, 6.8, 6.8, 6.8, 6.8, 6.8, 6.8, 6.6, 6.2], "bond_A": [2.126, 2.148, 2.148, 2.147, 2.148, 2.148, 2.148, 2.149, 2.15, 2.153, 2.153, 2.114], "bader_charge_e": [2.67, 2.68, 2.68, 2.68, 2.68, 2.68, 2.68, 2.68, 2.68, 2.68, 2.67, 2.67]}, "spacings_between_them_A": [1.714, 1.819, 1.788, 1.798, 1.79, 1.795, 1.786, 1.799, 1.767, 1.825, 1.644], "their_changes_from_the_crystal's_percent": [-4.4, 1.4, -0.3, 0.2, -0.2, 0.0, -0.4, 0.3, -1.5, 1.7, -8.3], "each_face's_anions_and_any_foreign_ones_inside": {"top": ["3 O on 3 cations at 2.11 Å, -1.32 e", "1 OH on 1 cation at 2.09 Å, -0.68 e", "2 OH on 2 cations at 2.22 Å, -0.72 e", "1 OH2 on 0 cations, -0.00 e", "1 OH2 on 1 cation at 2.28 Å, +0.01 e"], "bottom": ["1 O on 2 cations at 2.01 Å, -1.28 e", "2 O on 3 cations at 2.12 Å, -1.32 e", "2 OH on 1 cation at 2.07 Å, -0.69 e", "1 OH on 3 cations at 2.28 Å, -0.70 e", "1 OH2 on 1 cation at 2.21 Å, -0.01 e"]}, "cell_A": [[5.273, 0.0, 0.0], [0.0, 7.175, 0.0], [0.0, 0.0, 39.0]], "fractional_positions": {"H": "0.4553 0.6113 0.8201; 0.5875 0.1006 0.8141; 0.8845 0.3501 0.8138; 0.7523 0.5939 0.8130; 0.0708 0.4786 0.7948; 0.8151 0.9867 0.7759; 0.1667 0.9313 0.7689; 0.6165 0.2179 0.2230; 0.3099 0.7937 0.2131; 0.6352 0.9043 0.2123; 0.8753 0.7720 0.2005; 0.0498 0.4969 0.1799", "O": "0.9860 0.4648 0.8171; 0.5924 0.6703 0.8078; 0.6639 0.1909 0.7990; 0.3502 0.9550 0.7694; 0.8543 0.8919 0.7586; 0.2683 0.4888 0.7585; 0.7419 0.4546 0.7483; 0.1294 0.2050 0.7241; 0.2245 0.7460 0.7124; 0.6327 0.1376 0.7105; 0.7309 0.7166 0.7044; 0.3651 0.4605 0.6790; 0.8648 0.3917 0.6660; 0.2649 0.9986 0.6654; 0.7639 0.9618 0.6574; 0.1293 0.7119 0.6324; 0.6288 0.6400 0.6196; 0.2304 0.2517 0.6194; 0.7310 0.2150 0.6121; 0.3674 0.9628 0.5867; 0.8657 0.8920 0.5734; 0.2659 0.5030 0.5734; 0.7659 0.4656 0.5662; 0.1290 0.2135 0.5409; 0.6300 0.1430 0.5275; 0.2310 0.7547 0.5274; 0.7312 0.7163 0.5200; 0.3673 0.4649 0.4950; 0.8665 0.3935 0.4817; 0.2646 0.0061 0.4814; 0.7648 0.9675 0.4740; 0.1268 0.7158 0.4493; 0.6282 0.6442 0.4356; 0.2322 0.2579 0.4356; 0.7322 0.2183 0.4281; 0.3719 0.9653 0.4043; 0.2622 0.5110 0.3896; 0.8699 0.8930 0.3894; 0.7612 0.4697 0.3823; 0.1215 0.2143 0.3600; 0.6197 0.1368 0.3438; 0.2387 0.7660 0.3433; 0.7410 0.7195 0.3355; 0.3724 0.4649 0.3153; 0.8883 0.3613 0.3007; 0.2634 0.0226 0.2974; 0.7578 0.9742 0.2879; 0.1221 0.7233 0.2693; 0.6208 0.5842 0.2595; 0.2424 0.2680 0.2507; 0.7497 0.2264 0.2400; 0.3471 0.9206 0.2200; 0.8257 0.8980 0.2087; 0.0150 0.5638 0.2006", "Zr": "0.4696 0.2399 0.7532; 0.5240 0.7024 0.7503; 0.0202 0.4835 0.7114; 0.9659 0.9720 0.7043; 0.4640 0.7365 0.6628; 0.5283 0.2255 0.6596; 0.0295 0.9916 0.6166; 0.9670 0.4742 0.6141; 0.4674 0.2430 0.5709; 0.5290 0.7255 0.5676; 0.0297 0.4942 0.5251; 0.9671 0.9771 0.5216; 0.4665 0.7456 0.4789; 0.5289 0.2282 0.4758; 0.0298 0.9968 0.4329; 0.9662 0.4794 0.4302; 0.4667 0.2462 0.3871; 0.5308 0.7327 0.3837; 0.0324 0.4999 0.3428; 0.9637 0.9875 0.3374; 0.4730 0.7499 0.2956; 0.5282 0.2467 0.2910; 0.9751 0.4896 0.2512; 0.0521 0.0159 0.2511"}}, "notes_on_the_results": {"doubts": ["The bare film that its change counts from is only metastable, 0.49 J/m² over one that has left the phase, in r²SCAN+rVV10.", "Some of its molecules are on no cation, and can turn at little cost, so its levels and the vacuum's step are those of just one of many nearly tied arrangements."]}, "run_times": ["a crystal's r²SCAN+rVV10 relaxation in VASP, with steps from PET-MAD, 2 runs (12 atoms): 274 to 1,361 s each on 16 vCPUs (AMD EPYC).", "a search of the faces with the learned potential PET-MAD, 5 runs (72 to 90 atoms): 426 to 980 s each on 16 vCPUs (AMD EPYC, Intel Xeon).", "a film's r²SCAN+rVV10 relaxation in VASP, with steps from PET-MAD, 20 runs (72 to 90 atoms): 952 to 7,495 s each on 16 vCPUs (AMD EPYC, Intel Xeon).", "relaxations with the learned potential PET-MAD, 4 runs (72 to 90 atoms): 39 to 150 s each on 8 vCPUs (AMD EPYC, Intel Xeon).", "a film's single points in VASP, in r²SCAN+rVV10, r²SCAN, PBEsol and the LDA, with Bader's charges by critic2, 2 runs (72 to 90 atoms): 1,963 to 2,205 s each on 16 vCPUs (AMD EPYC, Intel Xeon).", "a film's one-shot HSE06 single point in VASP, after one in r²SCAN+rVV10, 2 runs (72 to 90 atoms): 1,492 to 1,669 s each on 32 vCPUs (AMD EPYC, Intel Xeon).", "a crystal's single points in VASP, in r²SCAN+rVV10, r²SCAN, PBEsol and the LDA, with Bader's charges by critic2 (12 atoms): 174 s on 8 vCPUs (AMD EPYC).", "a crystal's one-shot HSE06 single point in VASP, after one in r²SCAN+rVV10, 3 runs (12 atoms): 171 to 197 s each on 8 vCPUs (AMD EPYC).", "a crystal's single points in VASP, in r²SCAN+rVV10, r²SCAN, PBEsol and the LDA, with Bader's charges by critic2, 2 runs (12 atoms): 179 to 240 s each on 16 vCPUs (AMD EPYC).", "a molecule's r²SCAN+rVV10 relaxation in VASP, and its single points in the other functionals (3 atoms): 457 s on 16 vCPUs (AMD EPYC)."]}